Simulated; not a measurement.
{"formula": "HoFe2B2", "space_group": "I4/mmm", "property": "Raman spectrum", "method": {"name": "harmonic modes at Γ, from force constants by displacements in r²SCAN", "program": "Our DFT code, with our own scripts for the modes and their symmetries", "known_error": "In our tests on 8 metals, half of 23 measured Raman lines were met within 2.1%, but three were 13 to 15% off."}, "notes": ["Only a few kinds of bond are examined in naming a mode's motion, so it may also stretch others.", "The lines' areas aren't calculated.", "Scattering by magnons is left out.", "The k-points can move a metal's low modes far: in our tests a denser mesh raised one by half in one metal, and made a large imaginary one real in another.", "Wavevectors q are in the reciprocal axes of the conventional cell.", "Our tests of these vibrations against measurement had no crystal with a partly filled 4f shell in the core.", "The remaining notes are on the crystal's structure and ground state.", "Ho is calculated as trivalent, with its 4f electrons held in the core, so their moment and levels are left out. Its PAW file is pslibrary's, regenerated with an added f projector that was set by agreement with VASP.", "r²SCAN puts the magnetic metals Cr, Fe and Co too low in energy beside many of their compounds, so one that has been made can seem unstable, most of all where that element is among its competing phases.", "r²SCAN can give a metal moments that are too large, or that the real one lacks, and can choose the wrong order."], "caution": "Some of these results are doubtful; see the notes after them.", "structure": {"cell": {"a": 3.457, "c": 9.667}, "sites": [["Ho", "2a", 0, 0, 0], ["Fe", "4d", 0, 0.5, 0.25], ["B", "4e", 0, 0, 0.3775]], "relaxed_in": "r²SCAN", "starting_structure": "a calculated one from the Materials Project"}, "values": {"lines_allowed_by_symmetry": 4, "strongest_line_cm-1": null, "strongest_line_percent_of_area": null, "strongest_line_efficiency_1e-9_per_cm_per_sr": null, "total_efficiency_1e-9_per_cm_per_sr": null, "lines": [{"frequency_cm-1": 286, "symmetry": "B1g", "kinetic_energy_and_motion": "Fe 100%"}, {"frequency_cm-1": 304, "symmetry": "A1g", "kinetic_energy_and_motion": "B 100%; stretches Fe–B"}, {"frequency_cm-1": 312, "symmetry": "Eg", "kinetic_energy_and_motion": "Fe 90%"}, {"frequency_cm-1": 542, "symmetry": "Eg", "kinetic_energy_and_motion": "B 90%; stretches Fe–B"}], "optical_modes_by_where_symmetry_allows_them": {"Raman": "A1g + B1g + 2Eg", "infrared": "2A2u + 2Eu"}}, "ground_state": {"method": "r²SCAN", "program": "our DFT code", "energy_above_hull_meV_per_atom": 48, "magnetic_order_without_4f_moments": "ferromagnetic"}, "notes_on_the_results": {"notes": ["In r²SCAN the crystal has no gap, so any laser would be in resonance.", "Its harmonic spectrum, by frozen waves, has a mode of 51i cm⁻¹ at q = (1/2, 0, 0), so the crystal may distort at 0 K, and all of this is for the undistorted structure. r²SCAN can invent an imaginary mode in a magnetic metal: in our test it gave a stable ferromagnet (hcp Co) a large one, in two programs."]}, "run_times": {"this_property": ["Our DFT code, r²SCAN finite-difference Γ-point phonons with their ground state (5 atoms, 1,600 k-points, spin-polarised): 1.9 min on 16 vCPUs (Intel Xeon)."]}}